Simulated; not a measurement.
{"material": "amorphous Al₂O₃ on AlGaAs₂", "family": "amorphous insulators on silicon, germanium and other cubic channels", "design": {"channel": "AlGaAs2", "host": "Al", "guest": null, "share": 0.3, "nitrogen": 0}, "what": "one periodic stack of amorphous Al₂O₃ and AlGaAs₂(001), with two interfaces", "formula": "Al86Ga24As40O105", "method": "A stack is periodic, with two abrupt interfaces on AlGaAs₂(001), and has no native oxide, interlayer, hydrogen or fixed charge. Both of the channel's faces end in Al and Ga. The insulator has just enough extra anions to take the electrons of the faces' cut bonds. The channel is an unstrained, ordered cell of eight atoms, and not a random alloy. The insulator was melted and quenched between the faces by the learned potential PET-MAD, with every mass set to 25 u, under restraints that keep the channel whole, its back bonds free of anions, the anions apart and the film unpolarised. Then r²SCAN relaxed it for up to about eight steps at one k-point, with the channel's inner planes held, and lined up the two sides by the potentials at their atoms. The insulator's edges are medians over 6 cells of the glass alone, which PET-MAD quenched and r²SCAN relaxed. They are from PBE0 with 1/ε∞ of exact exchange, in one snapshot of PET-MAD's zero-point and 300 K vibrations. The channel's edges are HSE06's at r²SCAN's lattice, with the valence edge raised as spin–orbit coupling raises r²SCAN's. The code is our DFT code, but for the channel's lattice and spin–orbit shift and the glass's ε∞, which are VASP's.", "check_against_measurements": {"summary": "This method failed its check, against internal photoemission from one group on 12 channels and photoemission from seven groups on silicon. Between channels, a change in the insulator's conduction edge over the channel's valence edge was 0.68 eV off (root mean square), where 0.5 was allowed and predicting no change gives 0.70. A change of insulator was 0.69 eV off for electrons, against 0.64, and 0.87 for holes, against 0.92. Without silica, both were about twice as far off as predicting no change. Against internal photoemission, the conduction edges of insulators other than silica lay 0.5 eV too low on silicon, on average, and 0.5 eV too high on germanium. Barriers for holes were 0.7 eV too high on average, and Al₂O₃'s and HfO₂'s on silicon 0.9 to 2.3 eV too high. Nine of the alloy channels weren't compared, SiGe among them. The channel's gap, which the barrier for electrons subtracts, is unchecked, as are the density, the permittivity and the bonds.", "properties": {}}, "caveats": ["The potential feels no long-range field, and it sets where the ions near the interface end up, and so the interface's dipole. Melting eight pairs again in r²SCAN moved their mean barriers by up to 0.7 eV, and the standard errors leave that out.", "A stack has a gap if r²SCAN gives it over 0.3 eV at its one k-point. The others are averaged in, and the mean is unsound if they are the majority.", "By our own rule, a cell is partly crystallised if its cations' strongest Bragg peak is over half a perfect crystal's. Glassy ones have 0.15 to 0.4 of it, and some lie between.", "The hybrid's gaps of these glasses can miss those of real films by about 2 eV either way. Silica's is 9.9 eV against a measured 8.9 (Afanas'ev and Stesmans, 2000)."], "this_stack": {"electron_barrier_ev": 1.489, "hole_barrier_ev": 4.025, "r2scan_gap_at_one_k_point_ev": 1.748}, "mean_of_all_stacks": {"electron_barrier_ev": 1.497, "hole_barrier_ev": 4.017, "percent_with_a_gap": 100.0}, "partly_crystallised": false, "strongest_bragg_peak_of_the_cations": 0.222, "mean_atom_of_the_channel_faces": {"bonds_to_insulator_anions": 2.125, "bonds_to_insulator_cations": 0.438, "bonds_along_the_face": 0.0, "share_with_under_four_bonds": 0.0}, "largest_force_left_ev_angstrom": 0.123, "quench_ps": 13.8, "structure_from_learned_potential": {"lattice_angstrom": [[11.347, 0.0, 0.0], [0.0, 11.347, 0.0], [0.0, 0.0, 31.516]], "sites_fractional": [["Al", 0.0015, 0.0321, 0.4516], ["Ga", 0.2224, 0.2268, 0.4489], ["Al", 0.9947, 0.5404, 0.4721], ["Ga", 0.2169, 0.7409, 0.4457], ["Al", 0.494, 0.991, 0.4389], ["Ga", 0.6995, 0.2181, 0.4515], ["Al", 0.5152, 0.5352, 0.4479], ["Ga", 0.7468, 0.7387, 0.4485], ["As", 0.1103, 0.3819, 0.4128], ["As", 0.3619, 0.1217, 0.4022], ["As", 0.1049, 0.8816, 0.4056], ["As", 0.3641, 0.628, 0.4051], ["As", 0.6127, 0.3758, 0.4077], ["As", 0.8613, 0.1327, 0.407], ["As", 0.6233, 0.8609, 0.4014], ["As", 0.8815, 0.6176, 0.4071], ["Al", 0.9992, 0.2553, 0.3628], ["Ga", 0.2416, 0.9945, 0.359], ["Al", 0.9937, 0.7447, 0.36], ["Ga", 0.2406, 0.4889, 0.3624], ["Al", 0.494, 0.2479, 0.3602], ["Ga", 0.7475, 0.9968, 0.3604], ["Al", 0.4942, 0.7444, 0.3582], ["Ga", 0.7515, 0.4971, 0.3621], ["As", 0.1246, 0.125, 0.315], ["As", 0.3754, 0.375, 0.315], ["As", 0.1246, 0.625, 0.315], ["As", 0.3754, 0.875, 0.315], ["As", 0.6246, 0.125, 0.315], ["As", 0.8754, 0.375, 0.315], ["As", 0.6246, 0.625, 0.315], ["As", 0.8754, 0.875, 0.315], ["Al", 0.0, 0.0, 0.27], ["Ga", 0.25, 0.25, 0.27], ["Al", 0.0, 0.5, 0.27], ["Ga", 0.25, 0.75, 0.27], ["Al", 0.5, 0.0, 0.27], ["Ga", 0.75, 0.25, 0.27], ["Al", 0.5, 0.5, 0.27], ["Ga", 0.75, 0.75, 0.27], ["As", 0.1246, 0.375, 0.225], ["As", 0.3754, 0.125, 0.225], ["As", 0.1246, 0.875, 0.225], ["As", 0.3754, 0.625, 0.225], ["As", 0.6246, 0.375, 0.225], ["As", 0.8754, 0.125, 0.225], ["As", 0.6246, 0.875, 0.225], ["As", 0.8754, 0.625, 0.225], ["Al", 0.0, 0.25, 0.18], ["Ga", 0.25, 0.0, 0.18], ["Al", 0.0, 0.75, 0.18], ["Ga", 0.25, 0.5, 0.18], ["Al", 0.5, 0.25, 0.18], ["Ga", 0.75, 0.0, 0.18], ["Al", 0.5, 0.75, 0.18], ["Ga", 0.75, 0.5, 0.18], ["As", 0.1246, 0.125, 0.135], ["As", 0.3754, 0.375, 0.135], ["As", 0.1246, 0.625, 0.135], ["As", 0.3754, 0.875, 0.135], ["As", 0.6246, 0.125, 0.135], ["As", 0.8754, 0.375, 0.135], ["As", 0.6246, 0.625, 0.135], ["As", 0.8754, 0.875, 0.135], ["Al", 0.005, 0.9972, 0.0869], ["Ga", 0.2482, 0.2527, 0.0907], ["Al", 0.9979, 0.5018, 0.0868], ["Ga", 0.2568, 0.7457, 0.0893], ["Al", 0.5114, 0.9923, 0.0914], ["Ga", 0.7507, 0.2477, 0.0907], ["Al", 0.5045, 0.5018, 0.0892], ["Ga", 0.7629, 0.7376, 0.0865], ["As", 0.1344, 0.3763, 0.0419], ["As", 0.39, 0.1294, 0.0527], ["As", 0.1417, 0.8716, 0.0408], ["As", 0.4011, 0.6463, 0.0431], ["As", 0.6242, 0.368, 0.0466], ["As", 0.8857, 0.1358, 0.0429], ["As", 0.6435, 0.8802, 0.0423], ["As", 0.8856, 0.6247, 0.0375], ["Al", 0.9839, 0.2788, 0.9947], ["Ga", 0.2962, 0.9909, 0.0077], ["Al", 0.0953, 0.7582, 0.9765], ["Ga", 0.2734, 0.512, 0.0061], ["Al", 0.52, 0.2237, 0.0015], ["Ga", 0.7492, 0.0276, 0.9973], ["Al", 0.5065, 0.801, 0.9906], ["Ga", 0.7596, 0.4786, 0.9993], ["O", 0.7587, 0.9513, 0.6426], ["O", 0.8627, 0.5884, 0.9156], ["O", 0.8607, 0.3191, 0.5607], ["O", 0.99, 0.8054, 0.6337], ["O", 0.5557, 0.8415, 0.6222], ["O", 0.3345, 0.608, 0.8908], ["Al", 0.3746, 0.1762, 0.6863], ["Al", 0.9649, 0.2916, 0.7634], ["Al", 0.828, 0.2932, 0.8517], ["Al", 0.989, 0.7212, 0.6802], ["O", 0.8506, 0.2246, 0.6322], ["O", 0.8569, 0.019, 0.75], ["O", 0.2036, 0.8619, 0.8463], ["Al", 0.2019, 0.6389, 0.5251], ["Al", 0.3213, 0.8458, 0.8103], ["O", 0.7194, 0.1591, 0.6902], ["Al", 0.6239, 0.7123, 0.9], ["O", 0.4985, 0.3536, 0.5664], ["Al", 0.4615, 0.1858, 0.7681], ["Al", 0.2309, 0.3141, 0.7926], ["Al", 0.3638, 0.4194, 0.712], ["Al", 0.9144, 0.9389, 0.6139], ["Al", 0.1831, 0.0704, 0.7707], ["O", 0.7163, 0.3989, 0.834], ["Al", 0.8964, 0.7345, 0.9123], ["O", 0.9009, 0.5854, 0.5813], ["O", 0.9903, 0.7825, 0.8676], ["Al", 0.2359, 0.9059, 0.9003], ["O", 0.6102, 0.1122, 0.7767], ["O", 0.0863, 0.7068, 0.787], ["O", 0.8654, 0.6596, 0.7082], ["O", 0.6324, 0.72, 0.6916], ["O", 0.3773, 0.9482, 0.8894], ["Al", 0.9876, 0.6873, 0.8249], ["O", 0.4406, 0.2883, 0.7211], ["Al", 0.7224, 0.7046, 0.7378], ["Al", 0.1225, 0.3693, 0.8817], ["O", 0.8939, 0.4305, 0.7648], ["O", 0.6563, 0.9599, 0.5403], ["Al", 0.3434, 0.8986, 0.5245], ["O", 0.1044, 0.2467, 0.7748], ["O", 0.3826, 0.6578, 0.6452], ["Al", 0.3865, 0.403, 0.5318], ["O", 0.9728, 0.0298, 0.6613], ["Al", 0.0713, 0.1626, 0.6783], ["O", 0.113, 0.0133, 0.894], ["Al", 0.4656, 0.9327, 0.7326], ["O", 0.4367, 0.9352, 0.976], ["O", 0.8475, 0.8378, 0.5726], ["O", 0.2689, 0.2851, 0.5802], ["O", 0.1905, 0.7816, 0.9299], ["O", 0.2696, 0.7724, 0.5033], ["Al", 0.8762, 0.4671, 0.5427], ["Al", 0.1461, 0.1298, 0.9292], ["Al", 0.5002, 0.2193, 0.5943], ["O", 0.6593, 0.6943, 0.5514], ["O", 0.0314, 0.1902, 0.955], ["O", 0.8937, 0.9841, 0.8502], ["O", 0.2884, 0.4326, 0.7609], ["O", 0.0666, 0.2363, 0.6289], ["Al", 0.5894, 0.8323, 0.5662], ["Al", 0.6434, 0.8682, 0.6667], ["O", 0.1221, 0.1109, 0.4716], ["O", 0.0692, 0.2076, 0.548], ["O", 0.0319, 0.831, 0.7172], ["O", 0.7128, 0.5578, 0.7559], ["O", 0.2284, 0.2248, 0.6776], ["O", 0.4281, 0.8294, 0.6944], ["O", 0.6486, 0.462, 0.9583], ["O", 0.5574, 0.7197, 0.949], ["O", 0.1191, 0.6329, 0.4766], ["Al", 0.3073, 0.166, 0.5439], ["Al", 0.0831, 0.0552, 0.5325], ["O", 0.9534, 0.3525, 0.88], ["O", 0.7573, 0.7953, 0.8951], ["Al", 0.6681, 0.1402, 0.9232], ["O", 0.8701, 0.5912, 0.5042], ["O", 0.4239, 0.1999, 0.957], ["O", 0.4634, 0.8999, 0.7887], ["O", 0.243, 0.9076, 0.7652], ["Al", 0.3724, 0.5594, 0.7767], ["O", 0.4111, 0.0739, 0.726], ["O", 0.2346, 0.6756, 0.7181], ["Al", 0.787, 0.5027, 0.8011], ["O", 0.5382, 0.1051, 0.8964], ["O", 0.7877, 0.4201, 0.6811], ["Al", 0.7718, 0.9463, 0.8822], ["Al", 0.5736, 0.0766, 0.5149], ["O", 0.1111, 0.4379, 0.5974], ["Al", 0.3964, 0.807, 0.6225], ["O", 0.1073, 0.0643, 0.722], ["Al", 0.4443, 0.63, 0.8533], ["O", 0.0859, 0.6133, 0.6556], ["Al", 0.158, 0.7814, 0.7473], ["O", 0.2187, 0.2671, 0.9106], ["O", 0.9603, 0.7934, 0.9562], ["Al", 0.3631, 0.3161, 0.9276], ["O", 0.805, 0.8127, 0.4966], ["O", 0.1699, 0.6138, 0.9764], ["O", 0.4299, 0.825, 0.5631], ["O", 0.6527, 0.1979, 0.5959], ["O", 0.9545, 0.2455, 0.7103], ["Al", 0.2113, 0.6222, 0.9211], ["O", 0.8652, 0.6071, 0.8258], ["O", 0.4578, 0.1271, 0.5496], ["O", 0.7106, 0.4543, 0.5382], ["Al", 0.14, 0.3646, 0.5467], ["Al", 0.7499, 0.1087, 0.6284], ["O", 0.881, 0.215, 0.8051], ["O", 0.4712, 0.5049, 0.8164], ["O", 0.3055, 0.1716, 0.7871], ["O", 0.45, 0.9561, 0.4904], ["Al", 0.7028, 0.3029, 0.5556], ["O", 0.6965, 0.8006, 0.7779], ["O", 0.6165, 0.9503, 0.7132], ["O", 0.4823, 0.3681, 0.8958], ["O", 0.3548, 0.6909, 0.8057], ["Al", 0.0537, 0.9286, 0.852], ["O", 0.5121, 0.2523, 0.8206], ["Al", 0.9118, 0.0604, 0.802], ["O", 0.0992, 0.5042, 0.9091], ["Al", 0.828, 0.5086, 0.7204], ["O", 0.6598, 0.9758, 0.8432], ["Al", 0.1966, 0.3275, 0.6316], ["O", 0.2582, 0.0424, 0.952], ["O", 0.5419, 0.7596, 0.8538], ["O", 0.2568, 0.4929, 0.5336], ["O", 0.6317, 0.6254, 0.4676], ["O", 0.0233, 0.4379, 0.5156], ["O", 0.8993, 0.3935, 0.9705], ["O", 0.4383, 0.1643, 0.6384], ["O", 0.8582, 0.0655, 0.5804], ["Al", 0.5481, 0.3924, 0.8447], ["Al", 0.1191, 0.83, 0.6004], ["Al", 0.045, 0.5775, 0.6018], ["O", 0.7606, 0.0167, 0.9326], ["Al", 0.8279, 0.7067, 0.5428], ["O", 0.4428, 0.5573, 0.724], ["Al", 0.9498, 0.2136, 0.5892], ["O", 0.6463, 0.1578, 0.9779], ["Al", 0.8228, 0.2748, 0.6816], ["Al", 0.9443, 0.4669, 0.923], ["O", 0.2459, 0.0239, 0.5354], ["Al", 0.2424, 0.6057, 0.6694], ["Al", 0.52, 0.4927, 0.9324], ["Al", 0.4741, 0.6825, 0.6917], ["O", 0.2014, 0.3893, 0.8375], ["O", 0.5974, 0.0904, 0.4579], ["Al", 0.9804, 0.9776, 0.7136], ["O", 0.2743, 0.4484, 0.6664], ["O", 0.5709, 0.5685, 0.886], ["O", 0.0621, 0.019, 0.8034], ["O", 0.0559, 0.9541, 0.5767], ["Al", 0.5989, 0.1258, 0.8409], ["O", 0.9481, 0.0044, 0.5034], ["O", 0.3008, 0.2775, 0.5023], ["O", 0.2532, 0.8528, 0.6223], ["O", 0.6773, 0.2098, 0.5116], ["Al", 0.6203, 0.5678, 0.5208], ["Al", 0.7036, 0.0651, 0.734], ["O", 0.726, 0.1948, 0.8737], ["Al", 0.4208, 0.0415, 0.9303], ["O", 0.482, 0.5013, 0.5023], ["Al", 0.8219, 0.947, 0.5332], ["Al", 0.5971, 0.8548, 0.8146], ["O", 0.3748, 0.448, 0.9597], ["O", 0.1271, 0.6872, 0.5716]]}, "structure_after_r2scan": {"lattice_angstrom": [[11.347, 0.0, 0.0], [0.0, 11.347, 0.0], [0.0, 0.0, 31.516]], "sites_fractional": [["Al", 0.0049, 0.0354, 0.4528], ["Ga", 0.2265, 0.2306, 0.4509], ["Al", 0.9992, 0.5456, 0.4741], ["Ga", 0.2204, 0.7446, 0.4471], ["Al", 0.499, 0.9972, 0.4404], ["Ga", 0.7044, 0.2232, 0.453], ["Al", 0.5205, 0.5403, 0.4492], ["Ga", 0.7507, 0.7432, 0.4505], ["As", 0.1117, 0.3833, 0.4143], ["As", 0.3638, 0.1245, 0.4035], ["As", 0.1079, 0.8843, 0.4069], ["As", 0.3659, 0.6298, 0.4064], ["As", 0.6149, 0.3789, 0.4087], ["As", 0.8635, 0.1346, 0.4079], ["As", 0.6257, 0.8632, 0.403], ["As", 0.8836, 0.6201, 0.4088], ["Al", 0.001, 0.2565, 0.3632], ["Ga", 0.2441, 0.9967, 0.3594], ["Al", 0.9957, 0.7467, 0.3607], ["Ga", 0.2417, 0.4905, 0.3629], ["Al", 0.496, 0.2501, 0.3606], ["Ga", 0.7491, 0.9985, 0.3607], ["Al", 0.4959, 0.7463, 0.3589], ["Ga", 0.7532, 0.4992, 0.3625], ["As", 0.1246, 0.125, 0.315], ["As", 0.3754, 0.375, 0.315], ["As", 0.1246, 0.625, 0.315], ["As", 0.3754, 0.875, 0.315], ["As", 0.6246, 0.125, 0.315], ["As", 0.8754, 0.375, 0.315], ["As", 0.6246, 0.625, 0.315], ["As", 0.8754, 0.875, 0.315], ["Al", 0.0, 0.0, 0.27], ["Ga", 0.25, 0.25, 0.27], ["Al", 0.0, 0.5, 0.27], ["Ga", 0.25, 0.75, 0.27], ["Al", 0.5, 0.0, 0.27], ["Ga", 0.75, 0.25, 0.27], ["Al", 0.5, 0.5, 0.27], ["Ga", 0.75, 0.75, 0.27], ["As", 0.1246, 0.375, 0.225], ["As", 0.3754, 0.125, 0.225], ["As", 0.1246, 0.875, 0.225], ["As", 0.3754, 0.625, 0.225], ["As", 0.6246, 0.375, 0.225], ["As", 0.8754, 0.125, 0.225], ["As", 0.6246, 0.875, 0.225], ["As", 0.8754, 0.625, 0.225], ["Al", 0.0, 0.25, 0.18], ["Ga", 0.25, 0.0, 0.18], ["Al", 0.0, 0.75, 0.18], ["Ga", 0.25, 0.5, 0.18], ["Al", 0.5, 0.25, 0.18], ["Ga", 0.75, 0.0, 0.18], ["Al", 0.5, 0.75, 0.18], ["Ga", 0.75, 0.5, 0.18], ["As", 0.1246, 0.125, 0.135], ["As", 0.3754, 0.375, 0.135], ["As", 0.1246, 0.625, 0.135], ["As", 0.3754, 0.875, 0.135], ["As", 0.6246, 0.125, 0.135], ["As", 0.8754, 0.375, 0.135], ["As", 0.6246, 0.625, 0.135], ["As", 0.8754, 0.875, 0.135], ["Al", 0.0037, 0.9993, 0.0865], ["Ga", 0.2482, 0.251, 0.0907], ["Al", 0.9933, 0.5043, 0.0868], ["Ga", 0.2563, 0.7476, 0.0892], ["Al", 0.5098, 0.9928, 0.09], ["Ga", 0.7477, 0.2493, 0.0909], ["Al", 0.504, 0.5021, 0.089], ["Ga", 0.7606, 0.7393, 0.0861], ["As", 0.1297, 0.3763, 0.0439], ["As", 0.3869, 0.1276, 0.05], ["As", 0.1423, 0.8748, 0.0401], ["As", 0.3992, 0.646, 0.0425], ["As", 0.62, 0.3669, 0.046], ["As", 0.8799, 0.1366, 0.0432], ["As", 0.6381, 0.8776, 0.0393], ["As", 0.879, 0.6245, 0.0365], ["Al", 0.9806, 0.2808, 0.9964], ["Ga", 0.2998, 0.9865, 0.0037], ["Al", 0.0937, 0.757, 0.9779], ["Ga", 0.2666, 0.5097, 0.0083], ["Al", 0.5136, 0.2274, 0.9994], ["Ga", 0.7442, 0.0299, 0.9969], ["Al", 0.5036, 0.7898, 0.9869], ["Ga", 0.7443, 0.4825, 0.9971], ["O", 0.7622, 0.962, 0.6447], ["O", 0.855, 0.5911, 0.9188], ["O", 0.8688, 0.327, 0.5631], ["O", 0.9975, 0.8144, 0.6359], ["O", 0.5557, 0.8508, 0.6245], ["O", 0.353, 0.6098, 0.8977], ["Al", 0.3812, 0.1845, 0.6886], ["Al", 0.9681, 0.2989, 0.7651], ["Al", 0.824, 0.3011, 0.8521], ["Al", 0.9987, 0.7338, 0.6831], ["O", 0.8585, 0.2308, 0.6341], ["O", 0.8606, 0.0258, 0.7505], ["O", 0.1862, 0.8603, 0.8489], ["Al", 0.2063, 0.6458, 0.527], ["Al", 0.3263, 0.8726, 0.8217], ["O", 0.7251, 0.1721, 0.6923], ["Al", 0.6294, 0.7021, 0.8981], ["O", 0.499, 0.3638, 0.5689], ["Al", 0.464, 0.1984, 0.7704], ["Al", 0.2326, 0.3287, 0.7938], ["Al", 0.3729, 0.4281, 0.7145], ["Al", 0.9212, 0.9473, 0.6152], ["Al", 0.1841, 0.0843, 0.7742], ["O", 0.7152, 0.4051, 0.8331], ["Al", 0.8928, 0.7369, 0.9143], ["O", 0.91, 0.5937, 0.5842], ["O", 0.9801, 0.7873, 0.8693], ["Al", 0.2231, 0.9091, 0.9016], ["O", 0.616, 0.1236, 0.7784], ["O", 0.0803, 0.713, 0.7884], ["O", 0.8735, 0.6731, 0.7103], ["O", 0.6407, 0.732, 0.6923], ["O", 0.3644, 0.9455, 0.8793], ["Al", 0.9859, 0.6907, 0.8272], ["O", 0.4475, 0.2973, 0.7234], ["Al", 0.7291, 0.7147, 0.7388], ["Al", 0.1181, 0.3769, 0.8809], ["O", 0.8988, 0.4386, 0.7659], ["O", 0.6605, 0.9672, 0.5428], ["Al", 0.3477, 0.9057, 0.5252], ["O", 0.106, 0.2538, 0.7789], ["O", 0.3857, 0.6716, 0.6487], ["Al", 0.3903, 0.4098, 0.5329], ["O", 0.9804, 0.0359, 0.6633], ["Al", 0.0784, 0.1701, 0.68], ["O", 0.1007, 0.017, 0.8954], ["Al", 0.4691, 0.9431, 0.7378], ["O", 0.4366, 0.925, 0.9688], ["O", 0.852, 0.8449, 0.5749], ["O", 0.2721, 0.2919, 0.5823], ["O", 0.1927, 0.7809, 0.9317], ["O", 0.274, 0.7788, 0.5048], ["Al", 0.8831, 0.4757, 0.5456], ["Al", 0.1436, 0.1331, 0.9287], ["Al", 0.506, 0.2295, 0.596], ["O", 0.6629, 0.7, 0.554], ["O", 0.0387, 0.1856, 0.9608], ["O", 0.8897, 0.9891, 0.8504], ["O", 0.2855, 0.4442, 0.7604], ["O", 0.0736, 0.243, 0.6307], ["Al", 0.5946, 0.8393, 0.568], ["Al", 0.6463, 0.8804, 0.6684], ["O", 0.1257, 0.1137, 0.4736], ["O", 0.0749, 0.214, 0.5498], ["O", 0.05, 0.8409, 0.7193], ["O", 0.7199, 0.5672, 0.7556], ["O", 0.235, 0.2333, 0.6797], ["O", 0.4302, 0.8315, 0.7044], ["O", 0.6251, 0.4692, 0.9585], ["O", 0.5472, 0.6972, 0.9457], ["O", 0.123, 0.6388, 0.4789], ["Al", 0.3118, 0.1735, 0.546], ["Al", 0.0882, 0.0622, 0.533], ["O", 0.9511, 0.3581, 0.8807], ["O", 0.7533, 0.7984, 0.898], ["Al", 0.6629, 0.1432, 0.923], ["O", 0.8759, 0.5981, 0.5067], ["O", 0.4172, 0.2029, 0.9553], ["O", 0.4681, 0.9163, 0.7938], ["O", 0.2471, 0.9231, 0.7728], ["Al", 0.3524, 0.5871, 0.7737], ["O", 0.4154, 0.0839, 0.7291], ["O", 0.2476, 0.6729, 0.7289], ["Al", 0.7878, 0.5083, 0.8013], ["O", 0.5345, 0.1039, 0.8949], ["O", 0.8023, 0.4317, 0.6812], ["Al", 0.7703, 0.9484, 0.883], ["Al", 0.5774, 0.083, 0.5164], ["O", 0.1163, 0.4464, 0.6007], ["Al", 0.3987, 0.8117, 0.6207], ["O", 0.1143, 0.0744, 0.7243], ["Al", 0.4408, 0.6384, 0.8515], ["O", 0.0983, 0.6263, 0.6601], ["Al", 0.1691, 0.7924, 0.7545], ["O", 0.211, 0.2698, 0.909], ["O", 0.9599, 0.7955, 0.9575], ["Al", 0.3558, 0.3214, 0.9272], ["O", 0.8073, 0.8184, 0.4989], ["O", 0.1678, 0.6153, 0.9785], ["O", 0.435, 0.83, 0.5636], ["O", 0.659, 0.209, 0.5978], ["O", 0.9619, 0.2542, 0.7119], ["Al", 0.2176, 0.6208, 0.9242], ["O", 0.8658, 0.6073, 0.829], ["O", 0.4632, 0.1355, 0.5519], ["O", 0.7168, 0.4616, 0.5413], ["Al", 0.1451, 0.3729, 0.5494], ["Al", 0.756, 0.1179, 0.6294], ["O", 0.8803, 0.2224, 0.8061], ["O", 0.4569, 0.5184, 0.814], ["O", 0.3082, 0.1859, 0.7896], ["O", 0.456, 0.9649, 0.4925], ["Al", 0.7125, 0.3092, 0.5569], ["O", 0.6985, 0.806, 0.7799], ["O", 0.6184, 0.9619, 0.715], ["O", 0.4664, 0.3814, 0.895], ["O", 0.3483, 0.7109, 0.8104], ["Al", 0.0451, 0.9331, 0.8525], ["O", 0.5153, 0.2652, 0.8218], ["Al", 0.9101, 0.0679, 0.803], ["O", 0.0984, 0.5098, 0.9104], ["Al", 0.8377, 0.5199, 0.7212], ["O", 0.6612, 0.9829, 0.8444], ["Al", 0.2032, 0.3354, 0.6338], ["O", 0.2611, 0.0351, 0.9458], ["O", 0.5454, 0.7631, 0.855], ["O", 0.2612, 0.5, 0.5362], ["O", 0.6369, 0.6293, 0.4698], ["O", 0.029, 0.4453, 0.5183], ["O", 0.8969, 0.3933, 0.9706], ["O", 0.4472, 0.1748, 0.641], ["O", 0.8631, 0.0727, 0.5823], ["Al", 0.5412, 0.4125, 0.8456], ["Al", 0.1258, 0.8397, 0.6021], ["Al", 0.0536, 0.5872, 0.6055], ["O", 0.7576, 0.0213, 0.9325], ["Al", 0.8324, 0.7136, 0.545], ["O", 0.4481, 0.5669, 0.7248], ["Al", 0.9575, 0.2202, 0.591], ["O", 0.641, 0.1598, 0.9776], ["Al", 0.8309, 0.285, 0.6827], ["Al", 0.942, 0.4713, 0.9244], ["O", 0.2516, 0.0305, 0.5372], ["Al", 0.2522, 0.6134, 0.6757], ["Al", 0.4987, 0.5155, 0.9302], ["Al", 0.4838, 0.6929, 0.694], ["O", 0.1978, 0.4074, 0.8378], ["O", 0.6028, 0.0958, 0.4596], ["Al", 0.9899, 0.9853, 0.7158], ["O", 0.2818, 0.4574, 0.669], ["O", 0.5758, 0.562, 0.8802], ["O", 0.0599, 0.0283, 0.8052], ["O", 0.0611, 0.9619, 0.5782], ["Al", 0.6019, 0.1356, 0.8399], ["O", 0.9519, 0.0093, 0.5049], ["O", 0.3059, 0.2838, 0.504], ["O", 0.2598, 0.866, 0.624], ["O", 0.6831, 0.2158, 0.5135], ["Al", 0.6243, 0.5728, 0.5229], ["Al", 0.7074, 0.076, 0.735], ["O", 0.7228, 0.2027, 0.8749], ["Al", 0.418, 0.034, 0.9239], ["O", 0.4866, 0.5062, 0.5035], ["Al", 0.826, 0.9523, 0.5345], ["Al", 0.5998, 0.8616, 0.8165], ["O", 0.356, 0.4515, 0.9603], ["O", 0.1356, 0.6952, 0.5745]]}, "definitions": "The barrier for holes is the channel's valence edge less the insulator's, and that for electrons is the insulator's conduction edge less the channel's. By our own rule, the glass's valence edge passes over one filled level for every 20 anions, which in oxides usually puts it 0.2 to 0.7 eV under the highest, and with nitrogen can put it further. Its conduction edge passes over up to as many empty levels that are spread over fewer than ten atoms.", "run_times": ["r²SCAN and HSE06 on the channel's crystal in our DFT code (8 atoms): 41 s on 16 vCPUs (AMD EPYC).", "melt, quench and vibrations of the glass with PET-MAD, 6 runs (125 atoms): 1,840 to 2,189 s each on 4 vCPUs (Intel Xeon).", "r²SCAN relaxation of the glass in our DFT code, 6 runs (125 atoms): 111 to 282 s each on 16 vCPUs (AMD EPYC, Intel Xeon).", "levels of the glass in our DFT code, once with HSE06 and twice with dielectric-dependent PBE0, 6 runs (125 atoms): 141 to 354 s each on 16 vCPUs (AMD EPYC, Intel Xeon).", "melt and quench of the insulator on the channel with PET-MAD, 10 runs (255 atoms): 1,080 to 1,514 s each on 16 vCPUs (AMD EPYC).", "r²SCAN relaxation of the stack in our DFT code, 10 runs (255 atoms): 149 to 390 s each on 16 vCPUs (AMD EPYC, Intel Xeon)."]}